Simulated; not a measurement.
{"formula": "RbGaH3", "space_group": "Imm2", "property": "electric field gradients and quadrupole couplings", "method": {"name": "r²SCAN", "program": "dft", "known_error": "In our tests on 74 crystals, 83 quadrupole couplings of various elements lay typically 10% from the measured ones, and within 25% four times in five, though small ones can be far off."}, "notes": ["The gradients are for atoms at rest. Vzz is the tensor's principal value of largest size. A coupling is the size of eQVzz/h, for the isotope's tabulated quadrupole moment Q (Stone, IAEA, INDC(NDS)-0833, 2021). A site's number counts its element's sites in the structure's order.", "Our tests had no ²H.", "The remaining notes are on the crystal's structure and ground state.", "The gap in r²SCAN is typically 20 to 30% too narrow, by our tests."], "values": {"sites": {"Rb": {"Vzz_1e21_V_per_m2": 2.58, "asymmetry": 0.03, "isotope": "87Rb", "quadrupole_coupling_size_MHz": 8.34, "highest_NQR_line_MHz": 4.17}, "Ga": {"Vzz_1e21_V_per_m2": -4.48, "asymmetry": 0.05, "Vzz_axis": "at 57° to the line to its nearest atom, an H", "isotope": "69Ga", "quadrupole_coupling_size_MHz": 18.5, "highest_NQR_line_MHz": 9.26}, "H1": {"Vzz_1e21_V_per_m2": 0.92, "asymmetry": 0.09, "isotope": "2H", "quadrupole_coupling_size_MHz": 0.063, "highest_NQR_line_MHz": 0.049}, "H2": {"Vzz_1e21_V_per_m2": 0.92, "asymmetry": 0.06, "isotope": "2H", "quadrupole_coupling_size_MHz": 0.064, "highest_NQR_line_MHz": 0.049}}}, "structure": {"cell": {"a": 7.318, "b": 10.829, "c": 4.985}, "sites": [["Rb", "4d", 0, 0.1847, 0], ["Ga", "4c", 0.3316, 0, 0.4113], ["H", "4c", 0.2566, 0, 0.1079], ["H", "8e", 0.2309, 0.1192, 0.5391]], "relaxed_in": "r²SCAN", "starting_structure": "a calculated one from the Alexandria database"}, "ground_state": {"method": "r²SCAN", "program": "dft", "energy_above_hull_meV_per_atom": 33, "magnetic_order": "none"}, "notes_on_the_results": {"notes": ["Among the atoms of Ga, Vzz lies along 2 different directions.", "By Löwdin's projections, Ga's p orbital along the axis of Vzz holds 0.86 electrons, and the two across it 0.70 each on average. These counts move charge from anions to cations, so they compare only between sites with like neighbours, and to about 0.03 electron. In our tests an imbalance of under 0.2 electron followed the gradient poorly."]}, "run_times": {"this_property": ["r²SCAN single point with electric field gradients (10 atoms, 192 k-points): 13 s on 4 vCPUs (Intel Xeon).", "r²SCAN single point (10 atoms, 192 k-points): 24 s on 4 vCPUs (Intel Xeon).", "Together these used 2.5 vCPU-minutes."]}}